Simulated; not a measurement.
{"formula": "Mg2ZrAu3", "space_group": "P4/mmm", "property": "relaxed structure and formation energy", "method": {"name": "r²SCAN", "program": "our DFT code", "known_error": "On alloys and other crystals with few anions or none in our tests, it missed measured formation enthalpies by 0.05 eV per atom and volumes by 1.5% on average. Its competing phases and elements may have used any of our builds. Put on one zero, their energies agreed within 0.13 meV per atom in nine of ten, but about one magnetic run in fifty ended in another state."}, "notes": ["A learned potential took the relaxation's first steps, and DFT finished it. No distortion of lower symmetry was looked for, except any that an order of spins or orbitals brings, so the crystal may be unstable against one.", "The values with spin–orbit coupling rest on a further run, with no atom moved and the spins started along c. All the others leave it out. In our tests on six compounds, our DFT code and VASP differed by 0.01 eV per atom on average in the coupling's effect on the formation energy.", "The hull is built from a list of measured and predicted phases of these elements, in the same method. Most of those were relaxed by a learned potential and then loosely by DFT, which in a few left the potential's cell as it was.", "In our tests the cohesive energies of 22 transition metals missed by 0.4 eV per atom on average, and a compound carries its elements' errors in proportion.", "The states at the Fermi level are averaged over about 0.1 eV.", "A label such as Au1 counts that element's sites, in the structure's order.", "The formation energy is relative to hcp Mg, ω-Zr (lower in r²SCAN than its usual form) and fcc Au.", "Our list of phases has no other structure of this formula, so none was compared.", "r²SCAN can give a metal moments that are too large, or that the real one lacks, and can choose the wrong order."], "caution": "Some of these results are doubtful; see the notes after them.", "values": {"formation_energy_eV_per_atom": -0.599, "energy_above_hull_meV_per_atom": 33, "cohesive_energy_eV_per_atom": 3.83, "band_gap_eV": 0.0, "states_at_fermi_level_per_eV_per_atom": 0.42, "unenhanced_sommerfeld_coefficient_mJ_per_K2_per_mol_of_atoms": 0.99, "density_g_per_cm3": 11.07, "volume_Å3_per_atom": 18.27, "magnetic_order": "antiferromagnetic", "kind_of_order_is_decided_in_this_method": false, "net_moment_μB_per_formula_unit": 0.0, "formation_energy_with_spin_orbit_eV_per_atom": -0.614, "band_gap_with_spin_orbit_eV": 0.0, "states_at_fermi_level_with_spin_orbit_per_eV_per_atom": 0.43, "dimensions_of_bonding": 3, "is_polar": false, "nearest_neighbours_Å": {"Mg–Au": 2.83, "Zr–Au": 2.96}, "neighbours": {"Mg": "8 Au (4 at 2.83 and 4 at 2.84 Å) and 4 Mg at 3.23 Å", "Zr": "8 Au at 2.96 Å and 4 Zr at 3.23 Å", "Au1": "8 Mg at 2.83 Å and 4 Au at 3.23 Å", "Au2": "4 Mg at 2.84 Å, 4 Zr at 2.96 Å and 4 Au at 3.23 Å"}, "shortest_distances_of_other_pairs_Å": {"Mg–Zr": 3.57}, "lowest_mixture_of_other_formulas": [{"formula": "MgZrAu2", "space_group": "Fm-3m", "share_of_atoms": 0.667, "formation_energy_eV_per_atom": -0.644, "structure_is_from": "the Materials Project"}, {"formula": "MgAu", "space_group": "Pm-3m", "share_of_atoms": 0.333, "formation_energy_eV_per_atom": -0.61, "structure_is_from": "the Materials Project"}], "energy_above_that_mixture_meV_per_atom": 33}, "structure": {"cell": {"a": 3.233, "c": 10.49}, "sites": [["Mg", "2g", 0, 0, 0.3407], ["Zr", "1a", 0, 0, 0], ["Au", "1d", 0.5, 0.5, 0.5], ["Au", "2h", 0.5, 0.5, 0.1798]], "relaxed_in": "r²SCAN", "before_relaxation": {"source": "a calculated one from the Alexandria database", "space_group": "P4/mmm", "cell": {"a": 3.28, "c": 10.441}, "sites": [["Mg", "2g", 0, 0, 0.3403], ["Zr", "1a", 0, 0, 0], ["Au", "1d", 0.5, 0.5, 0.5], ["Au", "2h", 0.5, 0.5, 0.1794]]}}, "notes_on_the_results": {"notes": ["The magnetic order is undecided, since the lowest states are too close to rank with confidence."]}, "run_times": {"relaxation_and_ground_state": ["The learned potential PET-MAD, first guess at the structure, which DFT may not use (6 atoms): 13 s on 4 vCPUs (AMD EPYC).", "Our DFT code, r²SCAN single point, 8 runs: from 7 s (6 atoms, 288 k-points, light settings) to 30 s (12 atoms, 144 k-points, spin-polarised, light settings) on 4 vCPUs (AMD EPYC), summing to 2.2 min.", "Our DFT code, r²SCAN single point, 4 runs (spin-polarised): from 20 s (24 atoms, 72 k-points, light settings) to 64 s (24 atoms, 256 k-points) on 16 vCPUs (AMD EPYC), summing to 2.3 min.", "Our DFT code, r²SCAN relaxation, 4 runs (spin-polarised): from 13 s (6 atoms, 384 k-points, 6 steps) to 2.1 min (24 atoms, 256 k-points, 6 steps) on 16 vCPUs (AMD EPYC), summing to 4.2 min.", "Our DFT code, r²SCAN single point, 3 runs (12 atoms, 144 k-points, spin-polarised, light settings): 26 s to 2.0 min each on 4 vCPUs (AMD EPYC), summing to 2.9 min.", "Our DFT code, r²SCAN single point with band energies (12 atoms, 512 k-points, bands at 120 k-points, spin-polarised): 36 s on 16 vCPUs (AMD EPYC).", "Our DFT code, r²SCAN single point with density of states (12 atoms, 98 k-points, 784-point k-mesh for the density of states, spin-polarised): 17 s on 16 vCPUs (AMD EPYC).", "Our DFT code, r²SCAN+SOC single point with density of states (12 atoms, 98 k-points, 784-point k-mesh for the density of states): 50 s on 16 vCPUs (AMD EPYC).", "Together these used 2.6 vCPU-hours."]}}